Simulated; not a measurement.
{"formula": "KCuPaS4", "space_group": "P2_1/m", "property": "plasma frequency and Fermi velocity", "method": {"name": "r²SCAN", "program": "The DFT code and BoltzTraP2 26.3.1", "known_error": "In our tests on 28 metals, its plasma frequencies missed the measured ones by 13% in the median and were mostly too high, most of all in the magnets Fe and FeSn, at 1.7 and 2.6 times the measured."}, "notes": ["BoltzTraP2 interpolated the bands from 1388 irreducible k-points. The sums over the Fermi surface are at 300 K, without spin–orbit coupling. The plasma frequency is Drude's, unscreened. All electrons are taken to have one mean free path λ, which isn't calculated. Correlations that make electrons heavier are left out.", "In reality an actinide's 5f bands are much changed by spin–orbit coupling and by correlation, which are left out, so these figures are only a rough guide wherever those bands reach the Fermi level.", "The remaining notes are on the crystal's structure and ground state.", "Few compounds of Pa have been made, so a missing competing phase is likelier than usual."], "caution": "Some of these results are doubtful; see the notes after them.", "values": {"plasma_frequency_eV": 2.52, "rms_fermi_velocity_1e5_m_per_s": 7.03, "resistivity_times_mean_free_path_1e-16_ohm_m2": 54.2, "lowest_plasma_frequency_eV": 0.06, "highest_plasma_frequency_eV": 4.37, "resistivity_times_mean_free_path_along_best_axis_1e-16_ohm_m2": 18.1, "resistivity_times_mean_free_path_along_worst_axis_1e-16_ohm_m2": null}, "structure": {"cell": {"a": 6.641, "b": 5.644, "c": 8.864, "beta": 107.83}, "sites": [["K", "2e", 0.2476, 0.25, 0.4476], ["Cu", "2e", 0.7394, 0.25, 0.8241], ["Pa", "2e", 0.2322, 0.25, 0.938], ["S", "2e", 0.9309, 0.25, 0.0836], ["S", "2e", 0.9472, 0.25, 0.6667], ["S", "4f", 0.4812, 0.5171, 0.7973]], "relaxed_in": "r²SCAN", "starting_structure": "a calculated one from the Alexandria database"}, "ground_state": {"method": "r²SCAN", "program": "dft", "energy_above_hull_meV_per_atom": 27, "magnetic_order": "none"}, "notes_on_the_results": {"notes": ["The plasma frequency is 4.37 eV along b, 0.14 at 2° from a and 0.06 at 2° from the normal to the ab plane, with a root mean square of 2.52. On their own k-mesh, these sums have 0.11 states per eV and atom at the Fermi level.", "The resistivity times λ is 18.1 × 10⁻¹⁶ Ω m² along b, 18000 at 2° from a and 89000 at 2° from the normal to the ab plane, with a harmonic mean of 54.2. A product of over 999 isn't given as a value, since it is only rough, and the k-mesh's noise can make it far too low.", "A plasma frequency under 0.2 eV may be mostly the k-mesh's noise.", "Its free electrons move almost only along one direction. Such a metal often opens a gap by a Peierls distortion, which needs a larger cell or less symmetry than the relaxation allows."]}, "run_times": {"this_property": ["r²SCAN single point with band energies, 8 runs (14 atoms, 150 k-points): from 12 s (bands at 74 k-points) to 55 s (bands at 694 k-points) on 16 vCPUs (Intel Xeon), summing to 4.5 min.", "BoltzTraP2, band interpolation and Boltzmann transport, 4 runs (14 atoms, 2 bands): from 2 s (74 irreducible k-points) to 7 s (1,388 irreducible k-points) on 4 vCPUs (Intel Xeon), summing to 13 s.", "Together these used 73 vCPU-minutes."]}}